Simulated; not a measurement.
{"formula": "Ba3Cu2PuO9", "space_group": "C2/m", "property": "refractive index and optical absorption", "method": {"name": "r²SCAN by independent particles, moved to HSE06's gap, without excitons, local fields, phonons or spin–orbit coupling", "program": "dft", "known_error": "We have no test on magnets, and in our tests on 54 other crystals with direct gaps over 1.2 eV, it missed the refractive index measured below the gap by 3% on average."}, "notes": ["Spin–orbit coupling, which is left out, splits a partly filled f shell, and may change the gap and this spectrum markedly.", "The onsets share the error of HSE06's gap. We have no test on such magnets, and in our tests on four magnetic dioxides of actinides HSE06 missed the measured gap by 0.3 eV on average.", "The remaining notes are on the crystal's structure and ground state.", "A partly filled 5f shell has several states in r²SCAN, and a calculation can end in one that is up to 0.1 eV per atom above the lowest, with another gap and another ranking of the magnetic orders. An order of the 5f electrons can distort a crystal far more here than it really does: in our tests it strained a cubic one by 3.5%.", "r²SCAN puts the filled 5f levels of plutonium too high and the empty ones too low, so the real gap may be much wider than r²SCAN's, as it was by 1.5 to 2 eV in our tests of three dioxides.", "r²SCAN can choose the wrong magnetic order, or give one to a crystal that really has none."], "caution": "Some of these results are doubtful; see the notes after them.", "values": {"refractive_index_at_long_wavelengths": 2.89, "electronic_permittivity": 8.34, "refractive_index_at_589_nm": 3.65, "refractive_index_at_589_nm_by_polarisation": {"at 6° from a": 3.09, "nearly perpendicular to the ab plane": 3.59, "along b": 4.57}, "birefringence_at_long_wavelengths": 0.292, "birefringence_at_589_nm": 1.477, "abbe_number": null, "onset_of_direct_absorption_at_1_per_μm_eV": 1.91, "onset_above_band_gap_eV": 0.0, "onset_of_direct_absorption_at_10_per_μm_eV": 1.93, "direct_absorption_at_589_nm_per_μm": 25, "efficiency_of_an_ideal_solar_cell_0.5_μm_thick_by_direct_absorption_percent": 24.7}, "structure": {"cell": {"a": 10.2, "b": 5.643, "c": 7.218, "beta": 93.51}, "sites": [["Ba", "2a", 0, 0, 0], ["Ba", "4i", 0.3312, 0, 0.6963], ["Cu", "4i", 0.3381, 0, 0.147], ["Pu", "2c", 0, 0, 0.5], ["O", "2b", 0, 0.5, 0], ["O", "4e", 0.25, 0.25, 0], ["O", "4i", 0.1543, 0, 0.352], ["O", "8j", 0.0838, 0.2523, 0.6696]], "relaxed_in": "r²SCAN", "starting_structure": "a calculated one from the Alexandria database"}, "ground_state": {"method": "r²SCAN", "program": "dft", "energy_above_hull_meV_per_atom": 35, "magnetic_order": "antiferromagnetic", "kind_of_order_is_decided_in_this_method": false}, "notes_on_the_results": {"notes": ["Every transition is moved up by 1.06 eV, which makes the least direct gap 1.91 eV, as in HSE06. That is also its band gap.", "The transition across r²SCAN's least direct gap is weak: its Kane energy 2|p|²/m is 0.19 eV, as a mean over polarisations. No transition at that point up to 3.0 eV higher has a mean Kane energy of 1 eV. But absorption is strong just above that gap, so the transition across the least direct gap doesn't describe the edge.", "The polarisations' onsets lie close together: their spread, from where one reaches 1 per μm to where all do, is 0.05 eV.", "Up to 9 eV, the mean ε₂, smoothed by 0.1 eV, has peaks of 11 at 2.4 eV and 2.9 at 6.0 eV.", "Light of 589 nm lies above the direct gap, so the index there is the real part of a complex one, which we haven't tested and which can change fast with the wavelength. The mean index doesn't rise from 656 nm to 486, where it is 4.26 and 3.17, so it has no Abbe number.", "Sunlight (AM1.5G) offers 16.7 mA/cm² above the band gap of 1.91 eV, of which a film 500 nm thick on a mirror, with no reflection at its front, absorbs 16.7. With only the radiative loss of a perfect absorber with that gap, a film's efficiency would be 24.7%. That is as uncertain as the absorption near the edge.", "The shift exceeds the gap that it corrects, so the strength of the absorption near the edge is uncertain. Where that absorption is strong, the index is uncertain too, even at long wavelengths. In a magnet one shift for all transitions is crude, and those within an ion's own shell, which colour many such crystals, are missing. With Pu, spin–orbit coupling could lower the edge by anything from almost nothing to about 1.2 eV, and no value from this spectrum is corrected for that. If p, d or f levels of Pu form a band edge, spin–orbit coupling mixes them, which can brighten a weak or forbidden transition, though not one that parity forbids. r²SCAN misplaces the f levels of Pu, so the transitions from or to them are unreliable.", "The remaining notes are on the crystal's structure and ground state.", "The crystal's relaxation began in space group P-3m1 with 15 atoms in the primitive cell, and didn't keep that symmetry.", "The ground state's moments on plutonium are the spins alone, without the orbital moments that spin–orbit coupling brings. The real moments on plutonium, and their order, may be quite different, or they may vanish.", "The magnetic order is undecided, since the states that were compared may fill their orbitals differently.", "Against the structure on which the magnetic orders were first compared, the lowest one's relaxation strains the crystal by up to 4.6% and shifts atoms by up to 0.14 Å."]}, "run_times": {"this_property": ["HSE06 single point with band energies, 2 runs (30 atoms, 18 k-points, bands at 9 k-points, spin-polarised): 17 to 21 min each on 16 vCPUs (Intel Xeon).", "PBEsol+U single point, 2 runs (30 atoms, 8 k-points, spin-polarised): 51 to 77 s each on 4 vCPUs (Intel Xeon).", "PBEsol+U search for the lowest filling of the orbitals (30 atoms, 8 k-points, spin-polarised, light settings): 2.8 min on 4 vCPUs (Intel Xeon).", "HSE06 single point with band energies, with its SCF unconverged (30 atoms, 18 k-points, bands at 9 k-points, spin-polarised): 3.8 min on 16 vCPUs (Intel Xeon).", "r²SCAN single point with independent-particle optics, 2 runs (30 atoms, 288 k-points, spin-polarised): 6.7 min (1 k-point for the optics, 93 empty bands) and 2.3 h (143 empty bands, k·p interpolation between the k-points) on 16 vCPUs (Intel Xeon).", "Together these used 51 vCPU-hours."]}}